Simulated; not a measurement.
{"formula": "Ba2CdAl7", "space_group": "P-4m2", "property": "plasma frequency and Fermi velocity", "method": {"name": "r²SCAN", "program": "The DFT code and BoltzTraP2 26.3.1", "known_error": "In our tests on 28 metals, its plasma frequencies missed the measured ones by 13% in the median and were mostly too high, most of all in the magnets Fe and FeSn, at 1.7 and 2.6 times the measured."}, "notes": ["BoltzTraP2 interpolated the bands from 544 irreducible k-points. The sums over the Fermi surface are at 300 K, without spin–orbit coupling. The plasma frequency is Drude's, unscreened. All electrons are taken to have one mean free path λ, which isn't calculated. Correlations that make electrons heavier are left out."], "structure": {"cell": {"a": 4.585, "c": 11.459}, "sites": [["Ba", "2g", 0, 0.5, 0.2539], ["Cd", "1a", 0, 0, 0], ["Al", "1b", 0.5, 0.5, 0], ["Al", "1c", 0.5, 0.5, 0.5], ["Al", "1d", 0, 0, 0.5], ["Al", "2g", 0, 0.5, 0.63], ["Al", "2g", 0, 0.5, 0.8658]], "relaxed_in": "r²SCAN", "starting_structure": "a calculated one from the Alexandria database"}, "values": {"plasma_frequency_eV": 3.5, "rms_fermi_velocity_1e5_m_per_s": 6.87, "resistivity_times_mean_free_path_1e-16_ohm_m2": 30.3, "lowest_plasma_frequency_eV": 1.59, "highest_plasma_frequency_eV": 4.14, "resistivity_times_mean_free_path_along_best_axis_1e-16_ohm_m2": 22.4, "resistivity_times_mean_free_path_along_worst_axis_1e-16_ohm_m2": 102}, "ground_state": {"method": "r²SCAN", "program": "dft", "energy_above_hull_meV_per_atom": 5, "magnetic_order": "none"}, "notes_on_the_results": {"notes": ["The plasma frequency is 4.14 eV in the ab plane and 1.59 along c, with a root mean square of 3.50. On their own k-mesh, these sums have 0.24 states per eV and atom at the Fermi level.", "The resistivity times λ is 22.4 × 10⁻¹⁶ Ω m² in the ab plane and 102 along c, with a harmonic mean of 30.3."]}, "run_times": {"this_property": ["r²SCAN single point with band energies (10 atoms, 196 k-points, bands at 40 k-points): 20 s on 4 vCPUs (Intel Xeon).", "r²SCAN single point with band energies, 6 runs (10 atoms, 196 k-points): from 10 s (bands at 92 k-points) to 19 s (bands at 320 k-points) on 16 vCPUs (Intel Xeon), summing to 95 s.", "BoltzTraP2, band interpolation and Boltzmann transport, 4 runs (10 atoms): from 5 s (5 bands, 40 irreducible k-points) to 6 s (6 bands, 544 irreducible k-points) on 4 vCPUs (Intel Xeon), summing to 23 s.", "Together these used 28 vCPU-minutes."]}}